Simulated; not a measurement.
{"formula": "Mg5Rh6In", "space_group": "Immm", "property": "relaxed structure and formation energy", "method": {"name": "r²SCAN", "program": "dft", "known_error": "On alloys and other crystals with few anions or none in our tests, it missed measured formation enthalpies by 0.05 eV per atom and volumes by 1.5% on average. Its competing phases and elements may have used any of our builds. Put on one zero, their energies agreed within 0.13 meV per atom in nine of ten, but about one magnetic run in fifty ended in another state."}, "notes": ["A learned potential took the relaxation's first steps, and DFT finished it. No distortion of lower symmetry was looked for, except any that an order of spins or orbitals brings, so the crystal may be unstable against one.", "The hull is built from a list of measured and predicted phases of these elements, in the same method. Most of those were relaxed by a learned potential and then loosely by DFT, which in a few left the potential's cell as it was.", "In our tests the cohesive energies of 22 transition metals missed by 0.4 eV per atom on average, and a compound carries its elements' errors in proportion.", "The states at the Fermi level are averaged over about 0.1 eV.", "A label such as Mg1 counts that element's sites, in the structure's order.", "The formation energy is relative to hcp Mg, fcc Rh and tetragonal In.", "Our list of phases has no other structure of this formula, so none was compared."], "structure": {"cell": {"a": 4.399, "b": 6.222, "c": 13.195}, "sites": [["Mg", "2a", 0, 0, 0], ["Mg", "4i", 0, 0, 0.3331], ["Mg", "4j", 0.5, 0, 0.1673], ["Rh", "4h", 0, 0.254, 0.5], ["Rh", "8l", 0, 0.248, 0.1676], ["In", "2d", 0.5, 0, 0.5]], "relaxed_in": "r²SCAN", "before_relaxation": {"source": "a calculated one from the Alexandria database", "space_group": "Immm", "cell": {"a": 4.434, "b": 6.291, "c": 13.325}, "sites": [["Mg", "2a", 0, 0, 0], ["Mg", "4i", 0, 0, 0.3333], ["Mg", "4j", 0.5, 0, 0.1676], ["Rh", "4h", 0, 0.255, 0.5], ["Rh", "8l", 0, 0.2474, 0.1676], ["In", "2d", 0.5, 0, 0.5]]}}, "values": {"formation_energy_eV_per_atom": -0.512, "energy_above_hull_meV_per_atom": 0, "cohesive_energy_eV_per_atom": 4.14, "band_gap_eV": 0.0, "states_at_fermi_level_per_eV_per_atom": 0.42, "unenhanced_sommerfeld_coefficient_mJ_per_K2_per_mol_of_atoms": 1.0, "density_g_per_cm3": 7.85, "volume_Å3_per_atom": 15.05, "magnetic_order": "none", "dimensions_of_bonding": 3, "is_polar": false, "nearest_neighbours_Å": {"Mg–Rh": 2.67, "Rh–In": 2.71}, "neighbours": {"Mg1": "8 Rh (4 at 2.68 and 4 at 2.70 Å), 2 In at 3.11 Å and 4 Mg at 3.12 Å", "Mg2": "8 Rh (2 at 2.67, 4 at 2.70 and 2 at 2.71 Å), 4 Mg (2 at 3.10 and 2 at 3.11 Å) and 2 In at 3.11 Å", "Mg3": "8 Rh (2 at 2.68 and 6 at 2.69 Å) and 6 Mg (2 at 3.10, 2 at 3.11 and 2 at 3.12 Å)", "Rh1": "6 Mg (2 at 2.68, 2 at 2.69 and 2 at 2.71 Å), 2 In at 2.71 Å and 6 Rh (1 at 3.06, 4 at 3.12 and 1 at 3.16 Å)", "Rh2": "7 Mg at 2.67 to 2.70 Å, 1 In at 2.71 Å and 6 Rh (3 at 3.09, 2 at 3.12 and 1 at 3.14 Å)", "In": "8 Rh at 2.71 Å and 6 Mg at 3.11 Å"}, "lowest_mixture_of_other_formulas": [{"formula": "Mg3Rh4In", "space_group": "R-3m", "share_of_atoms": 0.667, "formation_energy_eV_per_atom": -0.535, "structure_is_from": "Alexandria"}, {"formula": "MgRh", "space_group": "Pm-3m", "share_of_atoms": 0.333, "formation_energy_eV_per_atom": -0.467, "structure_is_from": "the Materials Project"}], "energy_above_that_mixture_meV_per_atom": 0}, "notes_on_the_results": {"notes": ["The relaxed crystal is itself among the listed phases, one from Alexandria.", "No lower state came from starting with parallel spins."]}, "run_times": {"relaxation_and_ground_state": ["The learned potential PET-MAD, first guess at the structure, which DFT may not use (12 atoms): 13 s on 4 vCPUs (AMD EPYC).", "r²SCAN single point, 5 runs (12 atoms): from 11 s (200 k-points, light settings) to 30 s (48 k-points, spin-polarised) on 4 vCPUs (AMD EPYC), summing to 1.8 min.", "r²SCAN relaxation, 2 runs (12 atoms, 4 steps): 9 s (192 k-points) and 16 s (480 k-points) on 16 vCPUs (AMD EPYC).", "r²SCAN single point with band energies (12 atoms, 243 k-points, bands at 220 k-points): 14 s on 16 vCPUs (AMD EPYC).", "Together these used 18 vCPU-minutes."]}}